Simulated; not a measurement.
{"formula": "Cu2CdSnTeSe3", "space_group": "Cm", "property": "point defect", "of": {"defect": "Pr on Cd's site"}, "method": {"name": "HSE06 supercell at one k-point, with the atoms held where r²SCAN+rVV10 left them after a search in PBEsol, and corrected for its size, with the 4f electrons of Pr held in the core, as many as Pr³⁺ has", "program": "VASP 6.6.1, with our DFT code for the band gap and the permittivities, and pydefect 0.10.1 for the correction", "known_error": "This sort of defect wasn't checked systematically, but donors' levels deeper than 0.1 eV were 0.3 eV from measured ones on average, and anion vacancies' 0.5 eV; any level at which the 4f shell of Pr gains or loses an electron is missing, and so is any charge that needs one; those tests had no host whose gap r²SCAN closes."}, "notes": ["Charges from +1 to −1 were calculated, in a supercell of 48 atoms whose images lie 11.0 Å apart. There, at one mean-value k-point, away from Γ, VASP relaxed eleven defect structures with PBEsol, and then, with r²SCAN+rVV10, the best at each charge that the defect held. A relaxation stops, often at its first step in the second functional, once it is predicted to gain under 4 meV more in the first or 8 meV in the second, and that gain is counted. One that runs out of steps may have up to 50 meV left. The size correction (after Kumagai and Oba) uses a static permittivity of 13.0 to 13.8 by axis, from our DFT code's perturbation theory with r²SCAN. That functional gives this crystal next to no gap, so the permittivity is a rough one, from a coarse k-mesh that avoids the points of high symmetry.", "The 4f electrons of Pr are held in the core, so any band edge, level or trapping that they would bring is left out.", "A shallow level's depth isn't the hybrid's own, since the model takes its mass and permittivity from the study in r²SCAN.", "The remaining notes are on the crystal's structure and ground state.", "r²SCAN+rVV10 puts Cu's and Ag's filled d levels too high, so such a compound's gap is typically 0.6 to 1.1 eV too narrow, and can close."], "caution": "Some of these results are doubtful; see the notes after them.", "structure": {"cell": {"a": 8.385, "b": 8.365, "c": 7.141, "beta": 125.45}, "sites": [["Cu", "4b", 0, 0.237, 0], ["Cd", "2a", 0.4948, 0, 0.4763], ["Sn", "2a", 0.98, 0, 0.4839], ["Te", "2a", 0.383, 0, 0.777], ["Se", "2a", 0.8825, 0, 0.7668], ["Se", "4b", 0.352, 0.257, 0.2074]], "relaxed_in": "r²SCAN+rVV10", "starting_structure": "a calculated one from the Open Quantum Materials Database"}, "values": {"host_band_gap_eV": 0.6, "stable_charges": [1, 0], "transition_levels": [{"charges": "+1/0", "above_valence_band_eV": 0.6, "below_conduction_band_eV": 0.0, "kind": "shallow donor"}]}, "ground_state": {"method": "r²SCAN+rVV10", "program": "our DFT code", "energy_above_hull_meV_per_atom": 21, "magnetic_order": "none"}, "repeats": [{"of": "the study of a defect in HSE06", "report": ["Our DFT code repeated one HSE06 run for each charge that counts, on the structure that was picked from VASP's runs, with other PAW files. Counting from the valence-band top, it has (+1/0) shallow, under 0.01 eV from the conduction-band bottom by a hydrogen-like model (shallow, under 0.01 eV from the conduction-band bottom by a hydrogen-like model). VASP's values are in brackets. Any hydrogen-like estimate comes from our DFT code's own mass. The gap, the step from the supercell's k-point to the true valence-band top and the permittivity weren't repeated. Our DFT code's orbitals weren't examined, so VASP's runs decide which states count. A shallow level is a hydrogen-like estimate, and the search for a deeper state wasn't repeated. The f projector that our DFT code uses for Pr was set by agreement with VASP, so this repeat isn't wholly independent.", "VASP finds no acceptor level, and the states that our DFT code repeated give none."], "run_times": {"this_calculation": ["Our DFT code, HSE06 single point, 2 runs (48 atoms, 1 k-point): 5.1 min (charged cell) and 13 min (spin-polarised) on 16 vCPUs (AMD EPYC).", "Our DFT code, HSE06 single point (48 atoms, 1 k-point): 77 s on 16 vCPUs (AMD EPYC).", "pydefect, finite-size charge corrections: 2 s on 4 vCPUs (AMD EPYC).", "Our DFT code, r²SCAN+rVV10 single point with band energies (8 atoms, 100 k-points, bands at 26 k-points): 22 s on 4 vCPUs (AMD EPYC).", "Together these used 5.3 vCPU-hours."]}}], "notes_on_the_results": {"notes": ["VASP then ran HSE06 on two of the defect's structures and on the perfect cell, with the atoms held. Those are the states that were stable in r²SCAN or might become so, and the hybrid hasn't tested any other charge. The valence-band top is the perfect cell's highest level, moved by r²SCAN's step from its k-point to the true top, and the gap of 0.6 eV is HSE06's by our DFT code. Spin–orbit coupling is left out, and may narrow that gap by up to a few tenths of an eV.", "As the Fermi level rises through the gap, the defect's charge goes from +1 to 0. (+1/0) is shallow: no deeper state of its electron was found, and a hydrogen-like model with a calculated band mass of 0.079 free-electron masses binds it by under 0.01 eV. No negative state was found to be stable in the gap.", "Counting from the valence-band top, the study from r²SCAN+rVV10's energies, in the same gap, has (+1/0) shallow, under 0.01 eV from the conduction-band bottom by a hydrogen-like model.", "At a charge of +1, it has 3 Se at 2.83 to 2.89 Å, 2 Te at 3.27 to 3.58 Å and 2 Cu at 3.31 Å, where Cd had 3 Se at 2.66 Å and 1 Te at 2.80 Å, and lies 0.9 Å off the site.", "With so narrow a gap in r²SCAN the bands are far from parabolic, so the band mass is rough, and so is a shallow level's depth. Only the nearest neighbours are listed, so longer bonds may be left out.", "In r²SCAN+rVV10 the crystal's bands meet or nearly do, so its step to the valence-band top is rough."]}, "run_times": {"this_property": ["Our DFT code, r²SCAN single point (8 atoms, 48 k-points): 13 s on 4 vCPUs (AMD EPYC).", "Our DFT code, r²SCAN single point (8 atoms, 420 k-points): 29 s on 16 vCPUs (AMD EPYC).", "Our DFT code, r²SCAN single point with band energies (8 atoms, 245 k-points, bands at 334 k-points): 28 s on 16 vCPUs (AMD EPYC).", "Our DFT code, r²SCAN single point with band energies, 3 runs (8 atoms): from 28 s (100 k-points, bands at 4 k-points) to 79 s (245 k-points, bands at 5 k-points) on 4 vCPUs, summing to 2.7 min.", "Our DFT code, HSE06 single point with band energies, 2 runs (8 atoms, 75 k-points): 2.2 min (bands at 3 k-points) and 2.6 min (bands at 5 k-points) on 16 vCPUs (AMD EPYC).", "Our DFT code, HSE06 single point (8 atoms, 75 k-points): 1.7 min on 16 vCPUs (AMD EPYC).", "Our DFT code, r²SCAN DFPT permittivity and Born charges with their ground state (8 atoms, 45 k-points): 8.8 min on 4 vCPUs (Intel Xeon 6975P-C).", "Our DFT code, r²SCAN DFPT Γ-point phonons with their ground state (8 atoms, 45 k-points): 36 min on 4 vCPUs (AMD EPYC 9R45).", "pydefect, finite-size charge corrections, 11 runs: 2 to 3 s each on 4 vCPUs, summing to 28 s.", "Its runs, timed or not, include those on the perfect crystal, and the semilocal search for the defect's structures."]}}